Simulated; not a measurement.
{"formula": "Ba3AlF9", "space_group": "Pnma", "property": "point defect", "of": {"defect": "Si on Al's site"}, "method": {"name": "HSE06 supercell at one k-point, with the atoms held where r²SCAN left them after a search in PBEsol, and corrected for its size", "program": "VASP 6.6.1, with our DFT code for the band gap and the permittivities, and pydefect 0.10.1 for the correction"}, "notes": ["Charges from +1 to −3 were calculated, in a supercell of 104 atoms whose images lie 11.1 Å apart. There, at one mean-value k-point, away from Γ, VASP relaxed 21 defect structures with PBEsol, and then, with r²SCAN, the best at each charge that the defect held. A relaxation stops, often at its first step in the second functional, once it is predicted to gain under 4 meV more in the first or 8 meV in the second, and that gain is counted. One that runs out of steps may have up to 50 meV left. The size correction (after Kumagai and Oba) uses a static permittivity of 8 to 55 by axis.", "Only the nearest neighbours are listed, so longer bonds may be left out.", "The remaining notes are on the crystal's structure and ground state.", "The gap of a halide in r²SCAN is typically 25 to 35% too narrow, by our tests."], "caution": "Some of these results are doubtful; see the notes after them.", "structure": {"cell": {"a": 10.072, "b": 5.543, "c": 14.835}, "sites": [["Ba", "4c", 0.053, 0.25, 0.1015], ["Ba", "4c", 0.1699, 0.25, 0.5429], ["Ba", "4c", 0.2653, 0.25, 0.8202], ["Al", "4c", 0.4788, 0.25, 0.1682], ["F", "4c", 0.1381, 0.25, 0.275], ["F", "4c", 0.3281, 0.25, 0.1011], ["F", "4c", 0.3601, 0.25, 0.6523], ["F", "8d", 0.0458, 0.0179, 0.4071], ["F", "8d", 0.0812, 0.5192, 0.7413], ["F", "8d", 0.1491, 0.0032, 0.9567]], "relaxed_in": "r²SCAN", "starting_structure": "a measured one from the Crystallography Open Database"}, "values": {"host_band_gap_eV": 8.95, "stable_charges": [1, -1, -3], "transition_levels": [{"charges": "+1/-1", "above_valence_band_eV": 7.03, "below_conduction_band_eV": 1.92}, {"charges": "-1/-3", "above_valence_band_eV": 7.32, "below_conduction_band_eV": 1.62}]}, "ground_state": {"method": "r²SCAN", "program": "our DFT code", "energy_above_hull_meV_per_atom": 8, "magnetic_order": "none"}, "notes_on_the_results": {"notes": ["VASP then ran HSE06 on five of the defect's structures and on the perfect cell, with the atoms held. Those are the states that were stable in r²SCAN or might become so, and the hybrid hasn't tested any other charge. The valence-band top is the perfect cell's highest level, moved by r²SCAN's step from its k-point to the true top, and the gap of 8.9 eV is HSE06's by our DFT code.", "As the Fermi level rises through the gap, the defect's charge goes from +1 to −1, then −3. (+1/−1) lies 7.03 eV above the valence-band top and 1.92 eV below the conduction-band bottom. It takes more than one electron at once (negative U), and there the charge 0 lies 1.15 eV higher. (−1/−3) lies 7.32 eV above the valence-band top and 1.62 eV below the conduction-band bottom. It takes more than one electron at once (negative U), and there the charge −2 lies 0.47 eV higher.", "Counting from the valence-band top, the study from r²SCAN's energies, in the same gap, has (+1/−1) at 7.02 eV; (−1/−3) at 7.25 eV.", "At a charge of +1, it has 6 F at 1.67 to 1.71 Å, where Al had 6 F at 1.78 to 1.83 Å. At a charge of −1, it has 3 F at 1.72 to 1.79 Å, where Al had 6 F at 1.78 to 1.83 Å (of which 3 F are now 2.22 to 3.00 Å away), and lies 0.5 Å off the site, and one F atom has moved 1.3 Å away from the defect's site. At a charge of −3, it has 2 F at 1.76 to 1.83 Å, where Al had 6 F at 1.78 to 1.83 Å (of which 4 F are now 2.65 to 3.93 Å away), and lies 0.8 Å off the site, and one F atom has moved 3.2 Å away from the defect's site.", "HSE06 often makes so wide a gap too narrow, by a few tenths of an eV or, in the widest, by over 2 eV, so levels may lie further from one edge or both than is given, and one just inside the true gap may be missed."], "on_the_method": {"known_error": "Twenty donors' levels were 0.13 eV from measured ones on average, but the eight deeper than 0.1 eV were 0.3 off and the worst 1.2."}}, "run_times": {"this_property": ["Our DFT code, r²SCAN single point (52 atoms, 12 k-points): 26 s on 4 vCPUs (AMD EPYC).", "Our DFT code, HSE06 single point (52 atoms, 8 k-points): 2.5 min on 32 vCPUs (AMD EPYC).", "Our DFT code, r²SCAN single point with band energies (52 atoms, 30 k-points, bands at 4 k-points): 21 s on 16 vCPUs (AMD EPYC).", "Our DFT code, r²SCAN DFPT Γ-point phonons, permittivity and Born charges with their ground state (52 atoms, 12 k-points, further k-points of its own for the field's response): 3.6 min on 16 vCPUs (AMD EPYC).", "pydefect, finite-size charge corrections, 27 runs: 2 to 5 s each on 4 vCPUs, summing to 76 s.", "Its runs, timed or not, include those on the perfect crystal, and the semilocal search for the defect's structures."]}}